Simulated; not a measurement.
{"formula": "LiIO3", "space_group": "P6_3", "property": "relaxed structure and ground state", "method": {"name": "r²SCAN", "program": "dft", "spin_orbit_shift_from": {"band gap": "r²SCAN+SOC", "formation energy": "r²SCAN+SOC"}, "in_general": "The crystal is relaxed with density functional theory in a plane-wave PAW code, using r²SCAN, a meta-GGA functional, with spin. DFT starts from a learned potential's guess (PET-MAD or PET-OMat) where that lies near the starting structure, and from the starting structure too where the guess goes far. A few collinear magnetic orders are tried wherever a moment survives, and the relaxation keeps the starting symmetry unless such an order lowers it. All this is at 0 K, for perfectly ordered crystals, without zero-point energy, spin–orbit coupling, a Hubbard U or long-range dispersion forces."}, "values": {"volume_Å3_per_atom": 13.36, "density_g_per_cm3": 4.52, "formation_energy_eV_per_atom": -0.999, "cohesive_energy_eV_per_atom": 3.27, "band_gap_eV": 4.27, "least_direct_gap_eV": 4.38, "formation_energy_with_spin_orbit_eV_per_atom": -0.986, "band_gap_with_spin_orbit_eV": 4.19, "magnetic_order": "none"}, "structure": {"cell": {"a": 5.476, "c": 5.144}, "sites": [["Li", "2a", 0, 0, 0], ["I", "2b", "1/3", "2/3", 0.0727], ["O", "6c", 0.0956, 0.7552, 0.2385]], "relaxed_in": "r²SCAN", "starting_structure": "a measured one from the Crystallography Open Database", "before_relaxation": {"space_group": "P6_3", "cell": {"a": 5.478, "c": 5.17}, "sites": [["Li", "2a", 0, 0, 0], ["I", "2b", "1/3", "2/3", 0.089], ["O", "6c", 0.094, 0.7515, 0.2542]]}}, "measured": ["Measured at an unlisted temperature: a = 5.478 Å and c = 5.170 Å (Acta Crystallographica 21, 841, 1966; COD 2310421). The relaxed volume is 0.6% smaller. In the measured cell, the relaxed fractional coordinates put every atom within 0.07 Å of its measured place."], "notes_on_the_results": {"notes": ["Relaxed LiIO₃: space group P6_3, 10 atoms in the primitive cell, 13.36 Å³ per atom, 4.52 g/cm³", "Neighbours: Li has 6 O (3 at 2.07 and 3 at 2.14 Å) [LiO₆ octahedron, angles 85 to 93°]. I has 3 O at 1.81 Å [IO₃ trigonal pyramid]. O has 1 I at 1.81 Å and 2 Li at 2.07 and 2.14 Å. The shortest Li–Li distance is 2.57 Å.", "Formation energy: −0.999 eV per atom, from bcc Li (space group Im-3m), solid I₂ (space group Cmce) and O₂ molecules.", "Magnetism: no moments survive from a start with parallel spins.", "Band gap (r²SCAN): 4.27 eV, indirect, from a point near k = (0.23, 0.06, 0) to K. The least direct gap is 4.38 eV, at a point near k = (0.33, 0.33, 0.06). Here k is in the reciprocal axes of the conventional cell.", "Band gap in r²SCAN, with spin–orbit coupling: 4.19 eV, against 4.27 eV without it. With it the least direct gap is 4.25 eV.", "In r²SCAN the coupling raises the formation energy by 0.013 eV per atom, to −0.986."]}, "run_times": {"this_calculation": ["r²SCAN single point, 3 runs (10 atoms): from 3 s (4×4×4 k-mesh) to 22 s (5×5×5 k-mesh, spin-polarised) on 4 vCPUs, summing to 31 s.", "r²SCAN relaxation (10 atoms, 5×5×5 k-mesh, 6 steps): 4 s on one H100 GPU.", "r²SCAN single point with band energies, 3 runs (10 atoms, 5×5×5 k-mesh): from 9 s (bands at 44 k-points) to 14 s (bands at 30 k-points) on 4 vCPUs (AMD EPYC), summing to 34 s.", "r²SCAN+SOC single point with band energies (10 atoms, 4×4×4 k-mesh, bands at 13 k-points): 31 s on 4 vCPUs (AMD EPYC).", "Together these used 6.4 vCPU-minutes and 4 s of an H100."]}}